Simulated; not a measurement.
{"formula": "Cu3N", "space_group": "Pm-3m", "property": "relaxed structure and ground state", "method": {"name": "vdW-DF2", "program": "VASP 6.6.1", "in_general": "The crystal is relaxed with density functional theory in VASP, a plane-wave PAW code, using vdW-DF2, a nonlocal van der Waals functional, with spin. DFT starts from a learned potential's guess (PET-MAD or PET-OMat) where that lies near the starting structure, and from the starting structure too where the guess goes far. A few collinear magnetic orders are tried wherever a moment survives, and the relaxation keeps the starting symmetry unless such an order lowers it. All this is at 0 K, for perfectly ordered crystals, without zero-point energy, spin–orbit coupling or a Hubbard U. VASP gives the energies, forces and stresses, and our own optimiser moves the atoms and the cell, with the stress corrected for the finite cutoff."}, "values": {"volume_Å3_per_atom": 15.3, "density_g_per_cm3": 5.55, "formation_energy_eV_per_atom": 0.203, "band_gap_eV": 0.78, "least_direct_gap_eV": 1.24, "magnetic_order": "none"}, "structure": {"cell": {"a": 3.94}, "sites": [["Cu", "3c", 0, 0.5, 0.5], ["N", "1b", 0.5, 0.5, 0.5]], "relaxed_in": "vdW-DF2", "starting_structure": "a measured one from the Crystallography Open Database", "before_relaxation": {"space_group": "Pm-3m", "cell": {"a": 3.814}, "sites": [["Cu", "3c", 0, 0.5, 0.5], ["N", "1b", 0.5, 0.5, 0.5]]}}, "measured": ["Measured at an unlisted temperature: a = 3.814 Å (Zachwieja and Jacobs, Journal of the Less-Common Metals 161, 175, 1990; COD 1536894). The relaxed volume is 10.2% larger."], "notes_on_the_results": {"notes": ["Relaxed Cu₃N: space group Pm-3m, 4 atoms in the primitive cell, 15.30 Å³ per atom, 5.55 g/cm³", "Neighbours: Cu has 2 N at 1.97 Å (180° apart) and 8 Cu at 2.79 Å. N has 6 Cu at 1.97 Å [NCu₆ octahedron].", "Formation energy: 0.203 eV per atom, from fcc Cu (space group Fm-3m) and N₂ molecules.", "Magnetism: no moments survive from a start with parallel spins.", "Band gap (vdW-DF2): 0.78 eV, indirect, from R to M. The least direct gap is 1.24 eV, at a point near k = (0.5, 0.5, 0.17). Here k is in the reciprocal axes of the conventional cell."]}, "run_times": {"this_calculation": ["VASP, vdW-DF2 single point, 2 runs (4 atoms): 13 s (5×5×5 k-mesh, spin-polarised, light settings) and 13 s (500 k-points) on 16 vCPUs (AMD EPYC).", "The learned potential PET-OMat, finite-difference Hessian to precondition DFT's relaxation (4 atoms): 8 s on 4 vCPUs (Intel Xeon).", "VASP, vdW-DF2 relaxation (4 atoms, 5×5×5 k-mesh, 3 steps): 23 s on 16 vCPUs (AMD EPYC).", "VASP, vdW-DF2 single point with band energies (4 atoms, 500 k-points, bands at 106 k-points): 29 s on 16 vCPUs (AMD EPYC).", "Together these used 21 vCPU-minutes."]}}